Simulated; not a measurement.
{"material": "amorphous Ge₄₃Sb₂₅Se₃₂", "nominal_atomic_percent": {"Ge": 43.0, "Sb": 25.0, "Se": 32.0}, "how_its_cells_were_made": "A learned potential (a NEP) cooled 6 melts of about 100 atoms (starting temperature 1200 K) at 0.7 K/ps, under 0.3 GPa, and another, PET-MAD, annealed them. VASP, in r²SCAN+rVV10 without spin, then relaxed each glass's atoms and volume at 0 K. The melts were cooled under a load, which was chosen to bring six trial glasses near their measured densities. So fast a quench leaves more disorder than a real glass has, and the composition may really crystallise or unmix.", "cell": "Number 1 of 6. One cell's values scatter about the glass's.", "atoms_in_the_cell": {"Ge": 42, "Sb": 24, "Se": 31}, "structure": {"method": "A learned potential's quench, last relaxed in r²SCAN+rVV10 by our DFT code.", "cubic_cell_side_angstrom": 13.866, "positions_angstrom": {"Ge": [[7.39, 0.34, 4.74], [5.59, 1.18, 6.18], [2.41, 8.27, 4.53], [0.74, 1.94, 10.51], [1.08, 4.42, 4.0], [10.62, 2.52, 9.43], [9.79, 6.63, 13.81], [1.86, 1.65, 6.38], [10.48, 9.84, 0.65], [2.87, 6.2, 13.21], [2.13, 0.43, 0.74], [11.18, 3.04, 5.45], [9.53, 11.13, 4.33], [8.04, 5.52, 4.42], [0.68, 0.77, 4.41], [10.84, 13.37, 1.83], [11.14, 13.24, 10.68], [4.37, 5.59, 10.58], [7.0, 4.25, 8.89], [13.24, 12.75, 5.3], [11.65, 9.19, 9.2], [6.58, 4.81, 6.37], [9.23, 1.92, 12.99], [4.94, 3.35, 5.22], [13.42, 0.06, 11.66], [13.59, 7.96, 2.25], [3.24, 9.93, 0.8], [0.45, 6.75, 4.29], [0.46, 12.75, 13.65], [1.49, 4.8, 8.0], [6.82, 13.62, 12.46], [6.15, 8.8, 6.53], [0.16, 1.61, 8.13], [6.23, 13.36, 9.98], [2.6, 3.91, 5.87], [1.02, 7.34, 7.78], [12.99, 6.39, 0.4], [11.02, 13.16, 4.35], [10.55, 5.98, 10.55], [0.77, 4.87, 13.14], [11.1, 3.34, 12.0], [9.7, 1.04, 5.51]], "Sb": [[6.97, 1.53, 8.42], [13.43, 10.09, 5.38], [12.94, 2.67, 3.37], [5.93, 9.48, 3.94], [4.75, 7.83, 0.38], [7.53, 11.14, 9.21], [9.58, 0.33, 8.1], [0.51, 11.83, 9.7], [2.07, 9.65, 6.86], [3.48, 13.41, 6.57], [6.84, 0.44, 2.12], [0.76, 2.75, 0.82], [5.04, 9.0, 11.42], [8.56, 8.24, 4.18], [9.19, 2.08, 1.84], [3.59, 13.2, 9.42], [12.69, 13.25, 7.87], [7.56, 4.5, 1.96], [4.61, 6.93, 3.85], [2.06, 10.93, 12.49], [3.35, 1.86, 10.77], [4.06, 13.02, 13.08], [5.26, 2.95, 2.54], [1.46, 9.99, 2.74]], "Se": [[4.59, 4.55, 12.7], [7.27, 10.34, 11.73], [8.63, 5.49, 12.13], [12.32, 3.32, 7.78], [9.43, 4.54, 8.61], [10.4, 5.21, 4.96], [12.38, 1.69, 13.42], [6.18, 6.98, 10.07], [6.96, 2.22, 12.27], [11.13, 5.14, 1.28], [11.69, 7.77, 12.79], [8.92, 11.72, 1.99], [9.43, 13.3, 12.64], [12.75, 11.84, 1.31], [2.63, 0.17, 3.1], [4.89, 6.66, 6.56], [9.65, 8.27, 10.01], [11.33, 10.15, 7.06], [4.97, 11.55, 1.17], [0.14, 4.29, 10.9], [13.05, 6.73, 6.31], [8.42, 8.26, 0.95], [13.52, 7.82, 9.74], [8.39, 8.26, 6.87], [3.78, 3.89, 8.95], [2.54, 4.45, 2.09], [5.26, 10.24, 8.24], [7.6, 11.97, 5.61], [11.46, 8.82, 2.74], [12.12, 10.89, 10.93], [2.59, 7.1, 10.9]]}}, "density": {"method": "The volume that VASP's r²SCAN+rVV10 gave after the learned potential's quench.", "known_error": "It was about 4% under the measured density in 32 chalcogenide glasses and films.", "g_per_cm3": 5.25}, "thermal_conductivity": {"method": "Calculated by the harmonic theory of Allen and Feldman, in r²SCAN+rVV10 without spin, by our plane-wave PAW DFT code. That relaxed the cell's atoms again at its volume, to 0.003 eV/Å, and found its force constants by perturbation theory, at 300 eV and Γ. They were interpolated to 4×4×4 wavevectors. The long-ranged forces of the Born charges are left out in this cell, where the filled and empty levels at that k-point, which may be a defect's, lie within 0.5 eV, and the levels there are smeared by 0.05 eV. A mode's diffusivity sums its couplings to the others by the heat flux, and we gave that sum's delta function a Gaussian's standard deviation of 0.42 meV, which is four spacings of the lower half of the modes. The modes have Bose–Einstein statistics, and the structure is frozen at every temperature. Anharmonicity, the long free paths of sound waves, any electrons' heat and a film's interfaces are left out.", "known_error": "It usually reads low, and it failed its check on changes. For about 35 chalcogenide glasses and films at room temperature, it gave a median of about 0.75 of the measured value, and 0.6 to 1.15 for eight in ten. Most bulk selenides read about 0.7, as did Ge₂Sb₂Te₅, the best-measured film, while one laboratory's films and two Te-rich glasses mostly read high. It followed the changes among bulk Ge–Ga–Se glasses, but among like tellurides it did worse than assuming none. Other temperatures are unchecked, and many such glasses soften or crystallise below 600 K.", "at_300_k_w_per_m_k": 0.189, "along_x_y_and_z_at_300_k_w_per_m_k": [0.188, 0.189, 0.188], "by_temperature_w_per_m_k": {"100 K": 0.171, "150 K": 0.181, "200 K": 0.185, "250 K": 0.187, "300 K": 0.189, "400 K": 0.19, "500 K": 0.19, "600 K": 0.191}}, "run_times": ["r²SCAN+rVV10 relaxation, perturbation theory and Allen–Feldman sums in our DFT code (97 atoms): 878 s on 16 vCPUs (AMD EPYC)."]}